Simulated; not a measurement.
{"property": "binding energies and charge levels of a defect pair", "host": "wurtzite ZnO", "formula": "ZnO", "space_group": "P6_3mc", "defect": "F on a site of O next to Ga on a site of Zn", "symbol": "F_O–Ga_Zn", "method": "The defects' values and the gaps are calculated by DFT, and not measured. The main ones are the hybrid HSE06's, with PBE0's and r²SCAN's beside them where those were obtained. The program is the DFT code, a plane-wave PAW code, at 420 eV, with one mean-value k-point in each supercell. In every functional the cell is held at r²SCAN's lattice, and the host's sites and the distances between them are r²SCAN's. At each charge r²SCAN relaxed many starts in the small cell (sites, bonds made or broken, spins and random moves), and the best of those in the main cell. HSE06 then relaxed the best few at the charges that might be stable, with further starts where a carrier might settle on one atom. PBE0, whose gap is wider, relaxed HSE06's lowest states again. Charged cells have Kumagai and Oba's correction (Phys. Rev. B 89, 195205), by our own code, with the static permittivity. Band edges are the perfect crystal's in the same functional, a hybrid's from a coarse mesh plus r²SCAN's change to a fine one, and they aren't shifted to the measured gap. As a check of the size, r²SCAN's lowest structures were relaxed again in the large cell. There is no spin–orbit coupling, dispersion term or vibrational energy. Each run's spin is collinear and fixed. Open shells with no net spin were tried only on dangling bonds in a covalent crystal, or where some moments had turned over by themselves. Holes on separate anions were mostly tried only with parallel spins, so their net spin is undecided.", "known_error": "Against 60 measured levels of pairs, most of them in Si and none a deep one in an oxide, this method's HSE06 missed by 0.09 eV on average and by at most 0.42, so close levels or spins may be in the wrong order, and 14 of the 60 came out metastable or at or beyond a band's edge. Against 18 measured binding energies HSE06 missed by 0.21 eV on average and by at most 0.74, nearly always binding too strongly. Other functionals' values weren't checked against measurements. Levels in wide-gap oxides and nitrides are probably less sure, since they move with the share of exact exchange. The large cell moved about 95% of r²SCAN's levels and bindings by 0.09 eV or less, though it tends to move a layered host's further. Searching 61 defects again, with three times the random moves, found a lower state in HSE06 for 5 of them, by 0.2 to 0.5 eV, and at 7 of 183 stable charges.", "definitions": "The two parts are nearest neighbours of their kinds of site, and an interstitial lies beside its partner or on an atom beside it. A binding energy is the separate parts' energy less the pair's, so it's positive where they attract. At a fixed charge the parts share it in the cheapest way that their counted states allow, which may leave a hole (h⁺) or an electron (e⁻) to the crystal. At a given Fermi level each has its own stable charge, and electrons come and go at that level. A neutral defect is the lowest of its neutral state and its charged ones with their carriers given to the crystal, at the band's edge or self-trapped. Each charge has the lowest sites, shape and spin that were found for it, so a level may join states on unlike sites. Levels are thermodynamic. Stable charges, structures and unlabelled values are HSE06's. A level at or just beyond an edge is of a localised state, and may lie inside the real gap, above all where HSE06's is too narrow. Another functional's values are for the same charges, from its own valence band, and may lie outside its own gap. They're left out where no such state was obtained in it, or its lowest isn't counted. A state isn't counted if a carrier has over 30% of its weight spread on the far half of the atoms, so shallow, hydrogen-like levels are missing, and such a donor or acceptor shows as charged across the gap. Nor is one in which the host breaks down at an extreme charge, by joining its anions with more holes than the parts bring or by further atoms leaving their sites, though most that have a milder charge's shape do count, as do most pairs with v_O at +2. Such states weren't searched in full. A state's energy is its cell's less the perfect cell's, with its electrons exchanged at the valence band's top and no reservoir for its atoms. Its nearest atoms are in Å from its middle. An atom's moment is the spin in its share of the cell, which can be a neighbour's dangling bond's. A small v is a vacancy.", "notes_with_values_in_HSE06_unless_they_name_another_method": [], "band_gap_eV": {"HSE06": 2.53, "PBE0": 3.21, "r2SCAN": 1.24}, "binding_energies": {"at_fixed_charge": [{"reaction": "F_O(+1) + Ga_Zn(+1) → F_O–Ga_Zn(+2)", "binding_eV": {"HSE06": -0.9, "PBE0": -0.9, "r2SCAN": -0.86, "r2SCAN_in_the_large_cell": -0.87}}], "by_fermi_level_in_HSE06": [{"fermi_level": "the valence band's top", "reaction": "F_O(+1) + Ga_Zn(+1) → F_O–Ga_Zn(+2)", "binding_eV": {"HSE06": -0.9}}, {"fermi_level": "mid-gap", "reaction": "F_O(+1) + Ga_Zn(+1) → F_O–Ga_Zn(+2)", "binding_eV": {"HSE06": -0.9}}, {"fermi_level": "the conduction band's bottom", "reaction": "F_O(+1) + Ga_Zn(+1) → F_O–Ga_Zn(+2)", "binding_eV": {"HSE06": -0.9}}], "between_neutral_defects_in_HSE06": {"binding_eV": {"HSE06": -0.9}, "with_their_carriers_in_the_crystal": ["F_O–Ga_Zn(+2)", "F_O(+1)", "Ga_Zn(+1)"]}, "further_apart_in_r2SCAN": {"charge": 2, "about": "Some pairings beyond nearest neighbours, on the nearest pair's kinds of site, each relaxed once at its spin, with no search. A negative energy means that it's bound more strongly.", "pairings": [{"sites_apart_Å": 3.23, "energy_above_the_nearest_pair_eV": {"r2SCAN": -0.45}}, {"sites_apart_Å": 3.79, "energy_above_the_nearest_pair_eV": {"r2SCAN": -0.5}}, {"sites_apart_Å": 4.57, "energy_above_the_nearest_pair_eV": {"r2SCAN": -0.54}}, {"sites_apart_Å": 4.57, "energy_above_the_nearest_pair_eV": {"r2SCAN": -0.53}}]}}, "stable_charges_in_HSE06": [2], "charge_transition_levels": [], "parts_alone": {"F_O": {"stable_charges_in_HSE06": [1], "charge_transition_levels": []}, "Ga_Zn": {"stable_charges_in_HSE06": [1], "charge_transition_levels": []}}, "states": [{"method": "HSE06", "charge": 2, "stable_for_fermi_levels_eV": [0.0, 2.53], "net_spin_μB": 0, "structure": "One F lies on a 4-fold site of O, with 1 Ga at 1.96 Å, 3 Zn at 2.30 to 2.31 Å and 3 O at 2.95 Å. One Ga lies on a 4-fold site of Zn, with 3 O at 1.82 Å and 1 F at 1.96 Å. Those two atoms are 1.96 Å apart.", "energy_eV": {"HSE06": -710.055}, "of_which_Kumagai_Oba_correction_eV": 0.752, "nearest_atoms": ["F 0.00 0.00 0.98", "Ga 0.00 0.00 -0.98", "O 0.00 -1.78 -1.38", "O -1.54 0.89 -1.37", "O 1.54 0.89 -1.37", "Zn 0.00 -2.11 1.90", "Zn 1.82 1.06 1.91", "Zn -1.83 1.06 1.91"]}], "search": {"charges_tried": [0, 1, 2], "r2SCAN_relaxations_in_the_small_cell": 151, "r2SCAN_relaxations_in_the_main_cell": 10, "HSE06_relaxations": 2}, "host_crystal": {"lattice": "relaxed in r²SCAN", "primitive_cell_Å": ["3.2351 0.0000 0.0000", "-1.6176 2.8017 0.0000", "0.0000 0.0000 5.2112"], "atoms_Å": ["Zn 0.0000 1.8678 5.2096", "Zn 1.6176 0.9339 2.6040", "O 0.0000 1.8678 1.9767", "O 1.6176 0.9339 4.5823"], "static_permittivity_in_r2SCAN_xx_yy_zz": [8.8, 8.8, 9.7], "supercells": {"small": {"atoms": 72, "nearest_image_Å": 10}, "main": {"atoms": 140, "nearest_image_Å": 12.4, "matrix": [[2, 4, -1], [1, -3, -1], [-4, -3, -1]], "k_point": [0.23, -0.23, 0.25]}, "large": {"atoms": 280, "nearest_image_Å": 16}}}, "run_times": ["search of many r²SCAN relaxations, four at a time, in the small cell, 7 runs (72 atoms): 336 to 1,098 s each on 16 vCPUs (AMD EPYC).", "r²SCAN relaxation, in the main cell, 18 runs: 40 to 260 s each on 8 vCPUs (AMD EPYC, Intel Xeon).", "HSE06 band edges, in the primitive cell (4 atoms): 8 s on 32 vCPUs (AMD EPYC).", "r²SCAN band edges, in the primitive cell, 2 runs (4 atoms): 5 to 10 s each on 32 vCPUs (AMD EPYC).", "HSE06 relaxation, in the main cell, 3 runs: 5 to 6 s each on one H100.", "r²SCAN relaxation, in the large cell: 57 s on 32 vCPUs (AMD EPYC).", "r²SCAN relaxation, in the large cell: 6 s on one H100.", "PBE0 relaxation, in the main cell, 2 runs: 5 s each on one H100.", "PBE0 band edges, in the primitive cell (4 atoms): 7 s on 32 vCPUs (AMD EPYC)."]}